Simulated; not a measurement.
{"formula": "YPtAs", "space_group": "P6_3/mmc", "property": "electron–phonon coupling and superconductivity", "method": {"name": "Harmonic phonons and their coupling to the electrons by linear response in r²SCAN, without spin–orbit coupling, and then the isotropic Eliashberg equations, with an assumed μ* of 0.13, the conventional value (arXiv:cond-mat/9604124), which we take at the phonons' root mean square energy", "program": "dft", "known_error": "In our tests on 39 superconductors it gave 0.3 to 5.5 times the measured transition temperature, and typically 1.3 times, on 20 its λ was typically 1.5 times the value inferred from experiment, and a few metals that hardly superconduct, or don't, got transitions of up to 12 K."}, "notes": ["The mesh of phonons stands for a supercell 13 Å wide. The electrons' smearing of 0.4 eV, with which the phonons were calculated, can hide a weak charge-density wave. For the sums over the Fermi surface, the phonons and their coupling were interpolated onto a much denser mesh.", "Spin–orbit coupling is left out, which may matter with Pt.", "A transition temperature of zero means that none was found down to 0.1 K."], "caution": "Some of these results are doubtful; see the notes after them.", "structure": {"cell": {"a": 4.268, "c": 15.354}, "sites": [["Y", "2a", 0, 0, 0], ["Y", "2b", 0, 0, 0.25], ["Pt", "4f", "1/3", "2/3", 0.1346], ["As", "4f", "1/3", "2/3", 0.6172]], "relaxed_in": "r²SCAN", "starting_structure": "a calculated one from the Materials Project"}, "values": {"electron_phonon_coupling_lambda": 0.32, "lambda_by_the_element_that_moves": {"Y": 0.1, "Pt": 0.15, "As": 0.07}, "three_lowest_branches_share_of_lambda_percent": 27, "most_strongly_coupled_share_of_the_zone_that_gives_half_of_lambda_percent": 41, "superconducting_temperature_K": 0.0, "superconducting_temperature_at_other_mu_star_K": {"0.10": 0, "0.16": 0}, "superconducting_temperature_anisotropic_K": 0.0, "sommerfeld_coefficient_with_phonon_enhancement_mJ_per_K2_per_mol_of_formula_units": 2.2, "states_of_both_spins_at_fermi_level_per_eV_per_atom": 0.24, "plasma_energy_eV": 3.0, "root_mean_square_fermi_speed_1e6_m_per_s": 0.54, "coupling_weighted_logarithmic_mean_phonon_energy_meV": 10, "coupling_weighted_root_mean_square_phonon_energy_meV": 13, "lambda_times_mean_square_phonon_energy_meV2": 57, "phonon_energy_below_which_half_of_lambda_lies_meV": 11, "highest_phonon_energy_meV": 31}, "ground_state": {"method": "r²SCAN", "program": "dft", "energy_above_hull_meV_per_atom": 0, "magnetic_order": "none"}, "notes_on_the_results": {"notes": ["With an eighth of the points on the mesh for the Fermi surface, λ comes out 4% higher. The full mesh's density of states is within 3% of the converged one. The phonons' own mesh wasn't refined. The phonons were calculated directly at none of the wavevectors that would double the primitive cell, so an instability there could be missed."]}, "run_times": {"this_property": ["r²SCAN single point, 2 runs (12 atoms): 8 s (54 k-points) and 25 s (576 k-points) on 4 vCPUs (AMD EPYC).", "r²SCAN relaxation (12 atoms, 243 k-points, 2 steps): 7 s on 16 vCPUs (AMD EPYC).", "r²SCAN DFPT electron–phonon coupling with its ground state, Boltzmann resistivity and Eliashberg equations (12 atoms, 243 k-points, 9-point q-mesh, 4,608-point fine k- and q-mesh): 42 min on 60 vCPUs (Intel Xeon).", "Together these used 42 vCPU-hours."]}}